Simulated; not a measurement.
{"formula": "Ca2Au3Al4Ge", "space_group": "P-4m2", "property": "optical response and colour of a metal", "method": {"name": "r²SCAN", "program": "dft", "known_error": "In our tests on 21 metals, its reflectance near 633 nm missed the measured one by 4 percentage points in the median, but by 19 to 28 in copper, TiN and AuAl₂, and in an earlier test by 38 in VN."}, "notes": ["The spectrum is that of independent particles, without local fields or spin–orbit coupling. The free electrons' damping isn't calculated, but taken as 0.1 eV. The transitions between bands are smeared by 0.1 eV, and their lifetimes, which would smooth peaks and dips, are left out.", "A reflectance is a flat surface's at normal incidence, and the colour is that of its mirror reflection in daylight. They and ε are means over polarisations. The film is free-standing and has that mean ε, and the sunlight is AM1.5G. The sphere is far smaller than the wavelength, and a value for a range is a mean over photon energy.", "r²SCAN puts the filled d bands of Au too high, so any transitions from them begin too low, in a true metal by some tenths of an eV.", "The lowest plasmon is taken as the first energy at which ε₁ rises through zero with an ε₂ under 2, or under 5 if that zero is sharp. The strongest peak of energy loss can lie far higher. Over 8 eV ε₁ often grazes zero, so the plasmon can be many eV wide, and another zero could have counted. Its energy hasn't been tested against measurement."], "values": {"unscreened_plasma_energy_of_free_electrons_eV": 5.24, "least_unscreened_plasma_energy_over_polarisations_eV": 3.57, "polarisation_of_plasmon_and_onset": "across c", "lowest_plasmon_eV": 13.22, "interband_onset_eV": null, "reflectance_percent": {"450 nm": 53, "550 nm": 55, "633 nm": 62, "650 nm": 63}, "permittivity_at_633_nm": {"ε1": -7.9, "ε2": 13}, "interband_ε2": {"0.5 eV": 83, "0.75 eV": 48, "1 eV": 36, "1.25 eV": 27, "1.5 eV": 20, "2 eV": 13, "3 eV": 11, "5 eV": 5.1}, "plasmonic_quality_−ε1/ε2_at_633_nm": 0.6, "colour_CIELAB": {"L*": 80, "a*": 4, "b*": 3, "C*": 5}, "sunlight_absorbed_by_an_opaque_piece_percent": 33, "daylight_through_a_10_nm_film_percent": 32, "width_of_hyperbolic_range_eV": 0.0, "absorption_of_a_small_sphere_in_water_um2_per_um3": {"400 to 700 nm": 21, "700 to 1350 nm": 4.4}, "mean_interband_ε2_from_800_to_2500_nm": 40}, "structure": {"cell": {"a": 4.344, "c": 10.648}, "sites": [["Ca", "2g", 0, 0.5, 0.2489], ["Au", "1a", 0, 0, 0], ["Au", "2g", 0, 0.5, 0.6317], ["Al", "1c", 0.5, 0.5, 0.5], ["Al", "1d", 0, 0, 0.5], ["Al", "2g", 0, 0.5, 0.8649], ["Ge", "1b", 0.5, 0.5, 0]], "relaxed_in": "r²SCAN", "starting_structure": "a calculated one from the Alexandria database"}, "ground_state": {"method": "r²SCAN", "program": "dft", "energy_above_hull_meV_per_atom": 41, "magnetic_order": "none"}, "notes_on_the_results": {"notes": ["The free electrons' plasma energy is 5.24 eV (5.9 across c and 3.6 along c). The plasmon is given for light polarised across c, where the crystal conducts best. With the transitions between bands, the lowest plasmon lies at 13.22 eV, where that polarisation's ε₁ rises through zero and ε₂, with the free electrons' part, is 0.92.", "For light polarised across c, the ε₂ of the transitions between bands is already over 1 at 0.3 eV, the lowest energy that is looked at, so no onset is given. A clear window, in which it stays under 1 just above the plasmon, is looked for only where the plasmon lies under 5 eV.", "At 633 nm, by axis, ε is −9.8 + 13i across c and −4.1 + 14i along c. Depending on the polarisation, it reflects 66% across c and 54% along c, a contrast of 11 points by the unrounded values.", "The absorption of a small sphere of it in water has no strong, clear peak between 0.5 and 5 eV, but rises to 104 μm² per μm³ by 5 eV. The sphere's plasmon needs ε₁ near −3.5 and a small ε₂."]}, "run_times": {"this_property": ["r²SCAN single point with independent-particle optics (10 atoms, 294 k-points, 147-point k-mesh for the optics, 122 bands, k·p interpolation between the k-points): 83 s on 4 vCPUs (AMD EPYC)."]}}